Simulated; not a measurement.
{"formula": "Ca5ZnO6", "space_group": "C2/m", "property": "point defect", "of": {"defect": "interstitial H"}, "method": {"name": "r²SCAN supercell at one k-point, searched from several starting structures in PBEsol, corrected for its size, and set against HSE06's band edges", "program": "VASP 6.6.1, with our DFT code for the band edges and the permittivity, and pydefect 0.10.1 for the correction", "known_error": "Hydrogen's levels were 0.07 eV from measured ones on average in eight semiconductors, though in wide gaps it came out deep where a shallow state is also seen; formation energies were 0.5 eV off for Schottky and Frenkel pairs, nearly all in halides, and a like calculation of neutral oxygen vacancies was 0.8 eV off."}, "notes": ["Charges from +1 to −1 were calculated, in a supercell of 72 atoms whose images lie 10.0 Å apart. There, at one mean-value k-point, away from Γ, VASP relaxed twelve defect structures with PBEsol, and then, with r²SCAN, the best at each charge that the defect held. A relaxation stops, often at its first step in the second functional, once it is predicted to gain under 4 meV more in the first or 8 meV in the second, and that gain is counted. One that runs out of steps may have up to 50 meV left. The size correction (after Kumagai and Oba) uses a static permittivity of 27 to 72 by axis.", "Only its likeliest places were calculated, so a lower one may have been missed. Only the nearest neighbours are listed, so longer bonds may be left out. HSE06 often makes so wide a gap too narrow, by a few tenths of an eV or, in the widest, by over 2 eV, so levels may lie further from one edge or both than is given, and one just inside the true gap may be missed. The edges' error also passes into the formation energies of charged states, and of those with a shallow or localised carrier.", "The remaining notes are on the crystal's structure and ground state.", "The gap in r²SCAN is typically 20 to 30% too narrow, by our tests."], "values": {"host_band_gap_eV": 5.14, "stable_charges": [1, -1], "transition_levels": [{"charges": "+1/-1", "above_valence_band_eV": 3.73, "below_conduction_band_eV": 1.41}], "formation_energy_with_fermi_level_at_valence_band_top_eV": {"+1": -1.76, "0": 2.45, "-1": 5.71}, "formation_energy_with_fermi_level_in_mid_gap_eV": 0.81, "growth_for_these_energies": {"favours_the_defect": "most", "chemical_potentials_from_elements_at_0_K_eV": {"H": -0.71}, "in_equilibrium_with": ["H₂ gas at 1000 K and 1 bar"]}, "capture_of_a_carrier": {"charge_before": -1, "captures": "hole", "zero_phonon_line_eV": 3.26, "relaxation_energy_eV": 1.82, "mean_phonon_energy_meV": null, "huang_rhys_factor": null, "classical_barrier_to_nonradiative_capture_eV": null, "emission_peak_if_radiative_eV": 1.44, "emission_width_at_300_K_eV": 0.81}}, "structure": {"cell": {"a": 5.769, "b": 10.009, "c": 5.758, "beta": 109.37}, "sites": [["Ca", "2a", 0, 0, 0], ["Ca", "4g", 0, 0.3361, 0], ["Ca", "4h", 0, 0.1672, 0.5], ["Zn", "2d", 0, 0.5, 0.5], ["O", "4i", 0.2589, 0, 0.7417], ["O", "8j", 0.2444, 0.3381, 0.7465]], "relaxed_in": "r²SCAN", "starting_structure": "a calculated one from the Alexandria database"}, "ground_state": {"method": "r²SCAN", "program": "our DFT code", "energy_above_hull_meV_per_atom": 58, "magnetic_order": "none"}, "notes_on_the_results": {"notes": ["Aligned by the mean electrostatic potential, HSE06's valence-band top lies 0.73 eV below r²SCAN's, and its conduction-band bottom 0.24 eV above r²SCAN's, whose gap is 4.17 eV with the supercell's settings. Unless it is said below, a deep level stays put while those edges move, so its depth changes by that edge's shift.", "The level (+1/−1) takes more than one electron at once (negative U), and there the charge 0 lies 0.47 eV higher.", "At a charge of +1, it has 1 O at 0.97 Å. At a charge of −1, it has 1 Zn at 1.52 Å and 1 Ca at 2.35 Å.", "At a charge of −1 the defect can capture a hole from the valence-band top, which frees 3.26 eV. The atoms then rearrange, by 7.5 amu^½ Å in mass-weighted distance, and give 1.82 eV to phonons, so the emission peaks at 1.44 eV. Of that relaxation, 0.47 eV is the correction for the cell's size, mostly for the ions' polarisation beyond it. The motion and its forces are only those within the cell. An atom moves by 1.5 Å or more, so that distance is too long if a like site lies nearer. By the forces that set off that motion, the phonons' mean energy is 46 meV, and so the Huang–Rhys factor is 40. That makes the band 0.68 eV wide at half its height in the cold, and 0.81 eV at 300 K. The two states' parabolas cross 0.29 eV up, which is the classical barrier to capture without light. Any error in HSE06's gap passes into these energies. This capture is at the level (0/−1), 3.26 eV above the valence-band top and 1.88 eV below the conduction-band bottom. That isn't among the levels above, since the state at a charge of 0 misses being stable by 0.47 eV where it comes nearest. In that state, with one unpaired electron and 53% of the atoms' spin on one Zn and one O, it has 1 O at 1.05 Å. One pair of parabolas doesn't describe so long a move, so the phonons' energy, the Huang–Rhys factor and the barrier can't be trusted. The hole is taken from its band's edge, though by this method it first traps itself in this crystal, by 0.58 eV, which would lower the zero-phonon line by as much. In our tests in GaN, this method's emission peaks were 0.15 to 0.9 eV too low.", "H₂ is taken as no richer than at 1000 K and 1 bar, and all else is at 0 K. Steam and hydrogen's other gaseous compounds are counted only as solids at 0 K, so in a crystal that hydrogen reduces easily the true formation energy is higher. With the Fermi level less than 1.76 eV above the valence-band top its energy is below zero, so it would form until it had pushed the Fermi level back."]}, "run_times": {"this_property": ["Our DFT code, r²SCAN single point (12 atoms, 4×4×4 k-mesh): 4 s on 4 vCPUs (AMD EPYC 9R45).", "Our DFT code, HSE06 single point with band energies (12 atoms, 36 k-points, bands at 4 k-points): 48 s on 16 vCPUs (AMD EPYC).", "Our DFT code, r²SCAN single point with band energies (12 atoms, 5×5×5 k-mesh, bands at 4 k-points): 12 s on 4 vCPUs (AMD EPYC).", "Our DFT code, r²SCAN DFPT Γ-point phonons, permittivity and Born charges with their ground state (12 atoms, 4×4×4 k-mesh, further k-points of its own for the field's response): 31 s on 16 vCPUs (AMD EPYC).", "pydefect, finite-size charge corrections, 13 runs: 2 to 4 s each on 4 vCPUs (Intel Xeon), summing to 39 s.", "Its runs, timed or not, include those on the perfect crystal, and any on an element, but not those behind its hull of competing phases."]}}